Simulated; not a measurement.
{"formula": "Rh2S3", "space_group": "Pbcn", "property": "the gap and the moments in a hybrid functional", "method": {"name": "a hybrid functional, starting from the crystal as relaxed in r²SCAN", "program": "dft", "settings": {"hybrid": "PBE0"}, "run_in": "PBE0", "as_run": ["The DFT code calculated the crystal as relaxed in r²SCAN, with no atom moved, in PBE0, which has 25% exact exchange at every range, with the rest of exchange and correlation from PBE."], "in_general": "Bands and any moments are made self-consistent in the hybrid from the ground state's magnetic order, with atoms held and without spin–orbit coupling. The less a crystal screens, the more exact exchange it needs. In our tests against 125 nonmagnetic solids' measured gaps, HSE06 was mostly nearer where PBE0 gave under 5 eV, which averaged 0.5 too wide. PBE0 was nearer above. Beyond 6.5 eV both fell short. The DFT code gives the levels and the moments, and our own scripts find the band edges among them."}, "notes": ["The DFT code calculated the crystal as relaxed in r²SCAN, with no atom moved, in PBE0, which has 25% exact exchange at every range, with the rest of exchange and correlation from PBE."], "values": {"band_gap_by_PBE0_in_eV": 1.81}, "structure": {"cell": {"a": 8.513, "b": 6.005, "c": 6.163}, "sites": [["Rh", "8d", 0.1064, 0.2487, 0.0327], ["S", "4c", 0, 0.548, 0.25], ["S", "8d", 0.1515, 0.1092, 0.3935]], "relaxed_in": "r²SCAN", "starting_structure": "a measured one from the Crystallography Open Database"}, "notes_on_the_results": {"notes": ["Band gap (PBE0): 1.81 eV, direct, at Γ. r²SCAN's own gap is 0.46 eV, and direct."]}, "run_times": {"this_calculation": ["PBE0 single point (20 atoms, 64 k-points): 2.4 min on 16 vCPUs (AMD EPYC).", "PBE0 single point with band energies (20 atoms, 64 k-points, bands at 1 k-point): 3.1 min on 16 vCPUs (AMD EPYC).", "Together these used 88 vCPU-minutes."]}}